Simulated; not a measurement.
{"material": "rutile TiO₂ with 1 Y for Ti and 1 F for O in 8 formula units, in the lowest arrangement found, stress-free", "wanted": "its energy against competing phases", "series": ["rutile TiO₂ with 1 M for Ti and 1 F for O in 8 formula units, in the lowest arrangement found, stress-free: M changes", "rutile TiO₂ with 1 Y for Ti in 8 formula units, made neutral, in the lowest arrangement found, stress-free: what makes it neutral changes", "rutile TiO₂ with n times 1 Y for Ti and 1 F for O, in the lowest arrangement found, stress-free: the share changes"], "method": "Plane-wave PAW DFT in VASP 6.6.1 (a patched build, r10), at 0 K and without spin, in a neutral periodic cell, Ti₇YO₁₅F. It has a cutoff of 600 eV, mostly the GW potentials, a correction for Pulay stress, and 16 k-points, moved a quarter of a step off Γ. The learned potential PET-MAD relaxed all 5 distinct arrangements of the added and missing atoms. It then searched for distortions from 184 shaken starts, and PBEsol relaxed its lowest 5 minima and went on from the lowest. The arrangements had two searches, of which the second and longer favoured symmetric ones, and replaced the first only if PBEsol put it 3 meV per formula unit lower. Each functional relaxed the atoms and the lattice itself, and went on downhill wherever a vibration at Γ was unstable, alone or with a strain, whose stiffness was taken from the learned potential. So only distortions with this cell's period were tried. Each other phase has its own search and relaxations, in a cell and on a k-mesh of its own. The α-PbO₂-type cell had no test of its vibrations in DFT. HSE06's energies are for the r²SCAN+rVV10 structures, as PBEsol's on a fine k-mesh plus the hybrid's change from it on a coarse one.", "definitions": "A formula unit is that of the undoped host, TiO₂, with its share of any added or missing atoms. Energies have no zero-point or thermal part, and no surfaces. A cell's framework is the bonds of the cations on Ti's sites, up to 1.3 times each one's mean length. The cell counts as its phase while it keeps most of the ideal framework's bonds, gains few others, and keeps roughly its shape, so it may be tilted, distorted, or rebuilt around a dopant. Coordinations are Hoppe's effective ones.", "known_errors": ["Against measurements, where the first method is judged by marks that were set beforehand.", "The enthalpy from undoped rutile to anatase, brookite and α-PbO₂-type TiO₂, in r²SCAN+rVV10, PBEsol, the LDA and HSE06: 3 changes are off by 169%, 287%, 240% and 305% of their mean size (mark 50%); the sign is right in 0, 0, 0 and 0 of 3 (mark 100%). That misses.", "Every method here puts undoped anatase, brookite and α-PbO₂-type TiO₂ below rutile, though all three are measured to lie above it.", "In four cases, finer k-meshes moved these energies by up to 1.5 meV per formula unit (6% of that difference), and HSE06's by up to 4 meV (1% of that one).", "A doped cell is one arrangement, and not an average over them. So the arrangement, and the cell's shape, can decide the sign of a change, and of a trend with the share.", "The learned potential slightly favours polar forms. Of the first 135 cells that were searched again from another seed, two ended lower, by 1 and 4 meV per formula unit. "], "doubts": ["Some of these results are doubtful; see the notes after them."], "the anatase phase's energy over the rutile one's, in meV per formula unit": {"r²SCAN+rVV10": -27.2, "PBEsol": -78.0, "LDA": -58.0, "HSE06": -109.9, "methods_agree_on_the_sign": "yes"}, "the α-PbO₂-type phase's energy over the rutile one's, in meV per formula unit": {"r²SCAN+rVV10": -43.9, "PBEsol": -28.0, "LDA": -46.8, "HSE06": -11.6, "methods_agree_on_the_sign": "yes"}, "changes": {"from": "rutile TiO₂, stress-free", "the anatase phase's energy over the rutile one's, in meV per formula unit": {"r²SCAN+rVV10": -22.9, "PBEsol": -15.2, "LDA": -23.4, "HSE06": -18.6, "methods_agree_on_the_sign": "yes"}, "the α-PbO₂-type phase's energy over the rutile one's, in meV per formula unit": {"r²SCAN+rVV10": -17.3, "PBEsol": -5.6, "LDA": -18.3, "HSE06": -5.4, "methods_agree_on_the_sign": "yes"}}, "each_phase_in_r²SCAN+rVV10": {"rutile": {"space_group": "Cm", "a_b_c_A": [4.681, 4.681, 3.029], "volume_per_formula_unit_A3": 33.15, "mean_bond_A_and_coordination": {"Ti": [1.934, 5.4], "Y": [2.202, 6.0]}, "framework's_bonds": {"ideal": 48, "lost": 0, "new": 0}, "largest_shift_from_an_ideal_site_A": 0.27, "HSE06_gap_eV": 3.73}, "anatase": {"space_group": "Cm", "a_b_c_A": [3.776, 3.82, 10.03], "volume_per_formula_unit_A3": 36.17, "mean_bond_A_and_coordination": {"Ti": [1.937, 5.8], "Y": [2.22, 5.7]}, "framework's_bonds": {"ideal": 48, "lost": 1, "new": 0}, "largest_shift_from_an_ideal_site_A": 0.68, "HSE06_gap_eV": 3.65}, "α-PbO₂-type": {"space_group": "P1", "a_b_c_A": [4.658, 5.554, 4.953], "volume_per_formula_unit_A3": 32.02, "mean_bond_A_and_coordination": {"Ti": [1.935, 5.3], "Y": [2.206, 5.8]}, "framework's_bonds": {"ideal": 48, "lost": 0, "new": 1}, "largest_shift_from_an_ideal_site_A": 0.35, "HSE06_gap_eV": 4.29}}, "notes_on_the_results": {"doubts": ["The α-PbO₂-type cell is partly rebuilt, since its framework has 1 bond that the ideal phase lacks."]}, "run_times": ["a search with the learned potential PET-MAD, 3 runs (24 atoms): 64 to 139 s each on 16 vCPUs (AMD EPYC, Intel Xeon).", "a search with the learned potential PET-MAD, 3 runs (24 atoms): 145 to 192 s each on 32 vCPUs (AMD EPYC, Intel Xeon).", "PBEsol relaxation in VASP, 16 runs (24 atoms): 85 to 509 s each on 16 vCPUs (AMD EPYC, Intel Xeon).", "PBEsol forces on displaced atoms in VASP, 14 runs (24 atoms): 705 to 1,493 s each on 16 vCPUs (AMD EPYC, Intel Xeon).", "r²SCAN+rVV10 relaxation in VASP, 4 runs (24 atoms): 401 to 1,240 s each on 16 vCPUs (AMD EPYC).", "PBEsol permittivity and Born charges by perturbation theory in VASP, 3 runs (24 atoms): 627 to 1,367 s each on 16 vCPUs (AMD EPYC, Intel Xeon).", "r²SCAN+rVV10 forces on displaced atoms in VASP, 8 runs (24 atoms): 457 to 1,500 s each on 16 vCPUs (AMD EPYC, Intel Xeon).", "r²SCAN+rVV10 relaxation under constant forces in VASP, 2 runs (24 atoms): 1,047 to 1,572 s each on 16 vCPUs (AMD EPYC).", "r²SCAN+rVV10 levels on a fine mesh in VASP (24 atoms): 513 s on 16 vCPUs (AMD EPYC).", "PBEsol relaxation under constant forces in VASP, 2 runs (24 atoms): 248 to 324 s each on 16 vCPUs (AMD EPYC).", "PBEsol levels on a fine mesh in VASP, 4 runs (24 atoms): 199 to 362 s each on 16 vCPUs (AMD EPYC, Intel Xeon).", "LDA relaxation in VASP, 3 runs (24 atoms): 116 to 490 s each on 16 vCPUs (AMD EPYC, Intel Xeon).", "LDA forces on displaced atoms in VASP, 5 runs (24 atoms): 173 to 747 s each on 16 vCPUs (AMD EPYC).", "LDA permittivity and Born charges by perturbation theory in VASP (24 atoms): 1,245 s on 16 vCPUs (AMD EPYC).", "LDA relaxation under constant forces in VASP, 2 runs (24 atoms): 384 to 388 s each on 16 vCPUs (Intel Xeon).", "LDA levels on a fine mesh in VASP (24 atoms): 190 s on 16 vCPUs (Intel Xeon).", "HSE06 single point in VASP, 3 runs (24 atoms): 641 to 801 s each on 32 vCPUs (AMD EPYC).", "dielectric-dependent hybrid single point in VASP (24 atoms): 790 s on 32 vCPUs (AMD EPYC)."]}